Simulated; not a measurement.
{"formula": "CoRhTe4", "space_group": "P2_1/c", "property": "electric field gradients and quadrupole couplings", "method": {"name": "r²SCAN", "program": "dft", "known_error": "In our tests on 74 crystals, none a known magnet or with a U, 83 quadrupole couplings lay typically 10% from the measured ones, but small ones can be far off, and in four salts with nearly degenerate d orbitals Fe's Mössbauer splittings were mostly 1.6 to 3 times too large."}, "notes": ["The gradients are for atoms at rest. Vzz is the tensor's principal value of largest size. A coupling is the size of eQVzz/h, for the isotope's tabulated quadrupole moment Q (Stone, IAEA, INDC(NDS)-0833, 2021). A site's number counts its element's sites in the structure's order.", "Spin–orbit coupling is left out, which can move the gradients at and beside Te. In our tests it moved some heavy elements' by next to nothing, and Bi's in Bi₂Se₃ by over half.", "The gradients are those of the magnetic state, whose order, uneven filling of the orbitals or slight distortion can give a site a gradient or an asymmetry that the structure's symmetry forbids. Where it makes a site's atoms differ, the largest is given. An NQR line leaves out the hyperfine field of that order, which would split it.", "The remaining notes are on the crystal's structure and ground state.", "r²SCAN can give a metal moments that are too large, or that the real one lacks, and can choose the wrong order."], "caution": "Some of these results are doubtful; see the notes after them.", "values": {"sites": {"Co": {"Vzz_1e21_V_per_m2": -2.76, "asymmetry": 0.66, "Vzz_axis": "at 55° to its shortest bond (to Te)", "isotope": "59Co", "quadrupole_coupling_size_MHz": 28.0, "highest_NQR_line_MHz": 5.72}, "Rh": {"Vzz_1e21_V_per_m2": -4.17, "asymmetry": 0.35}, "Te1": {"Vzz_1e21_V_per_m2": 34.5, "asymmetry": 0.59}, "Te2": {"Vzz_1e21_V_per_m2": 29.4, "asymmetry": 0.57}}}, "structure": {"cell": {"a": 6.487, "b": 6.464, "c": 6.459, "beta": 90.29}, "sites": [["Co", "2a", 0, 0, 0], ["Rh", "2d", 0.5, 0, 0.5], ["Te", "4e", 0.125, 0.1271, 0.3716], ["Te", "4e", 0.3704, 0.628, 0.3721]], "relaxed_in": "r²SCAN", "starting_structure": "a guess, made by putting other elements into another crystal's structure, and relaxing or resizing it with learned potentials"}, "ground_state": {"method": "r²SCAN", "program": "dft", "energy_above_hull_meV_per_atom": 13, "magnetic_order": "ferromagnetic"}, "notes_on_the_results": {"notes": ["By Löwdin's projections, Co's d orbitals hold 7.89 electrons, and dxy + dx²−y² − (dxz + dyz)/2 − dz² is −0.12, with z along the axis of Vzz. These counts move charge from anions to cations, so they compare only between sites with like neighbours, and to about 0.03 electron. A positive imbalance makes Vzz more positive, but uneven p orbitals, which aren't counted, often outweigh it.", "At Rh, Te1 and Te2, a coarser mesh of k-points may change the gradient by up to a quarter, or by 0.04 × 10²¹ V/m² where it is small."]}, "run_times": {"this_property": ["r²SCAN single point with electric field gradients, 2 runs (12 atoms, spin-polarised): 43 s (320 k-points) and 3.1 min (686 k-points) on 16 vCPUs.", "r²SCAN single point (12 atoms, 320 k-points, spin-polarised): 2.3 min on 16 vCPUs (Intel Xeon).", "Together these used 98 vCPU-minutes."]}}